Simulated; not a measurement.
{"formula": "Cd2SnSiAs4", "space_group": "I-4", "property": "surface energy and band edges", "of": {"face": "(1 0 1)", "terminations": ["As, with Sn at 0.50 Å beneath it as cut", "Cd, with As at 0.81 Å and Cd at 1.33 Å beneath it as cut"]}, "method": {"name": "r²SCAN+rVV10 on a slab", "program": "dft"}, "notes": ["The cut breaks 7.7 Cd–As (2.63 to 2.66 Å) and 2.6 Sn–As (2.61 Å) bonds per nm², for the two new faces together.", "The slab's two sides differ, so its energy and stress are their means, and any pair of numbers is in the order of the terminations.", "The slab is bare and stoichiometric. A learned potential (PET-OMat) chose its cut.", "The values leave out spin–orbit coupling."], "caution": "Some of these results are doubtful; see the notes after them.", "values": {"mean_surface_energy_J_per_m2": null, "ionisation_energy_eV": null, "electron_affinity_eV": null}, "structure": {"cell": {"a": 6, "c": 11.447}, "sites": [["Cd", "2a", 0, 0, 0], ["Cd", "2c", 0, 0.5, 0.25], ["Sn", "2b", 0, 0, 0.5], ["Si", "2d", 0, 0.5, 0.75], ["As", "8g", 0.2279, 0.2697, 0.6333]], "relaxed_in": "r²SCAN+rVV10", "starting_structure": "a calculated one, made by putting other elements into a structure from the Materials Project or the Crystallography Open Database and relaxing it with the learned potential PET-OMat", "slab": {"atoms": 32, "thickness_A": 21.3, "surface_cell": {"a": 6.0, "b": 7.12, "gamma": 114.9}}}, "ground_state": {"method": "r²SCAN+rVV10", "program": "dft", "energy_above_hull_meV_per_atom": 2, "magnetic_order": "none"}, "notes_on_the_results": {"notes": ["As cut, the slab has an electric field inside, from a polar cut or from charge that passes between its sides, and it wasn't relaxed. Another termination of this face needn't have one. Such a field tilts a slab's levels, and makes its energy depend on its thickness. So its figures are unreliable, and none is given as a value.", "The remaining notes are on the crystal's structure and ground state.", "At its size, the gap in r²SCAN+rVV10 is typically 20 to 40% too narrow, by our tests, and can be under half the real one."], "on_the_method": {"known_error": "None applies, since it gives no value."}}, "run_times": {"this_property": ["The learned potential PET-OMat, first guess at the structure, which DFT may not use (8 atoms): 11 s on 4 vCPUs (AMD EPYC).", "The learned potential PET-OMat, screening and relaxations of candidate slabs, 3 runs (at most 128 atoms): from 61 s (1 face) to 7.2 min (14 faces) on 16 vCPUs, summing to 9.3 min.", "r²SCAN+rVV10 single point, 28 runs: from 16 s (24 atoms, 9 k-points, cell with vacuum) to 4.2 min (64 atoms, 40 k-points, cell with vacuum) on 16 vCPUs, summing to 41 min.", "r²SCAN+rVV10 single point, 2 runs (8 atoms): 18 s (128 k-points) and 20 s (140 k-points) on 4 vCPUs.", "r²SCAN+rVV10 single point (24 atoms, 16 k-points, cell with vacuum): 4 s on one H100 GPU.", "r²SCAN+rVV10 relaxation in a fixed cell, 9 runs (cell with vacuum): from 43 s (24 atoms, 16 k-points, 7 steps) to 4.0 min (64 atoms, 24 k-points, 6 steps) on 16 vCPUs, summing to 20 min.", "r²SCAN+rVV10 single point with band energies, 3 runs (cell with vacuum): from 88 s (40 atoms, 16 k-points, bands at 20 k-points) to 3.9 min (64 atoms, 15 k-points, bands at 17 k-points) on 16 vCPUs (AMD EPYC), summing to 9.2 min.", "r²SCAN+rVV10 single point with band energies, 2 runs (8 atoms, bands at 1 k-point): 10 s (75 k-points) and 12 s (5×5×5 k-mesh) on 4 vCPUs (AMD EPYC).", "HSE06 single point with band energies (8 atoms, 75 k-points, bands at 3 k-points): 30 s on 16 vCPUs (AMD EPYC).", "HSE06 single point (24 atoms, 9 k-points, cell with vacuum): 7.3 min on 16 vCPUs (AMD EPYC).", "HSE06 single point, 3 runs (48 atoms, 6 k-points, cell with vacuum): 28 to 38 min each on 32 vCPUs (AMD EPYC), summing to 1.7 h.", "Together these used 77 vCPU-hours and 4 s of an H100.", "These runs were for 6 cuts of its faces together."]}}